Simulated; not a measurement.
{"material": "VSi₂ on InGaAs₂(001)", "family": "semiconductors under one contact", "design": {"semiconductor": "InGaAs2", "face": "(001)", "contact": "VSi2"}, "name": "VSi₂ on InGaAs₂(001)", "semiconductor": "InGaAs2", "semiconductor_face": "(001)", "contact": "VSi2", "contact_structure": "CrSi₂ type", "contact_space_group": "P6_222", "spin": "none, so any magnetic order is left out", "terminating_element": null, "segregated_element": null, "method": "Periodic cells of alternating semiconductor and contact, each with two interfaces and its own orientation of the contact, which takes the strain. The learned potential PET-MAD chose each cell's endings and arrangement. Our DFT code then relaxed all but the semiconductor's middle in r²SCAN (PAW, 480 eV). A barrier joins r²SCAN's Fermi level to the bulk's HSE06 band edges through the electrostatic potential in that middle, with spin–orbit coupling in the valence edge. It and the interface energy are means of the cell's two interfaces. The interface energy is against the bulk semiconductor and the strained contact, whose strain energy is the learned potential's, at the chemical potentials given, which are in the middle of any range that is left free, and against the pure element for any added atoms. That with no reservoir has each cell at the potentials that favour it least, of those that the two crystals allow with the difference between the two mixed elements held as given. A relaxation has settled once its forces are under 0.12 eV/Å and the next step promises under 0.03 eV, or once they are under 0.35 eV/Å and two steps have gained under 0.03 eV.", "check_against_measurements": {"summary": "The calculated electron barriers were compared with 84 published values, for cleanly laid metals and a few silicides on 16 semiconductors, and their difference between two semiconductors under one contact was 0.42 eV off (root mean square), or 0.38 eV without two partly finished cases. Diamond, SiC, GaN and ZnO were then set aside, as their barriers had been 0.6 to 1.2 eV off in separate checks of changing the contact, and on the other eleven it was 0.30 eV off, against 0.58 eV for predicting none, with barriers that were 0.16 eV too low on average, and nearly 0.4 eV on ZnS, ZnTe and CdTe. The difference between two contacts on one III–V crystal was worse than predicting none, and so was that between two nitrides or other such compounds on Si or Ge. On Ge, counting a later comparison, six of the seven contacts that were calculated under 0.35 eV measure 0.49 to 0.60. The ordered alloys, InAs, GaSb, AlSb, AlP, BP, BAs, BeTe, CdSe, the polar faces of CdS, compound contacts on any of these but Si and Ge, hole barriers, interface energies and the effect of changing the face are unchecked.", "properties": {"electron barrier": {"bar": "missed, with an error in a change of 0.42 eV, against a bar of 0.40 and 1.50 for predicting no change, once two partly finished cases are counted", "least_change_taken_as_resolved": "0.45 eV"}}, "failed": {"a barrier's change between two contacts on one III–V crystal": "an error in a change of 0.22 eV, against a bar of 0.40 and 0.17 for predicting no change", "a barrier's change between two nitrides or other such compounds on Si or Ge": "an error in a change of 0.36 eV, against a bar of 0.40 and 0.26 for predicting no change"}}, "notes": ["arsenic's chemical potential is against its layers as r²SCAN relaxed them, which lie much further apart than in grey arsenic", "every interface is clean and at 0 K; the search lets the outer 3 to 4 Å of each crystal mix, which for a reactive metal can take up most or all of the contact, as that may be only 11 Å thick", "the search is short and can miss the lowest arrangement, and the barriers have no image lowering or band bending", "the k-mesh is shifted to leave out the zone's centre, so states at a band's very edge aren't sampled; a negative barrier means that the Fermi level lies in the band, and its size is rough", "VASP supplied the band edges' small steps from the k-mesh to the true extrema, and the spin–orbit shift", "the two mixed elements' chemical potentials differ as the energies of formation of InAs and GaAs do, or as nearly as the contact allows", "InGaAs₂ is an ordered crystal, which stands for the alloy with equal parts"], "caution": "Some of these results are doubtful; see the notes after them.", "electron_barrier_eV": -0.04, "hole_barrier_eV": 0.56, "hse06_band_gap_eV": 0.52, "interface_energy_J_per_m2": 1.49, "interface_energy_with_no_reservoir_J_per_m2": 2.03, "values_are": "means over the cells", "cells_without_a_result": 0, "barrier_standard_error_eV": 0.1, "barrier_standard_error_is": "from the 0.14 eV by which such a contact's cells usually scatter", "chemical_potentials_against_the_elements_eV": {"In": -0.36, "Ga": -0.49, "As": -0.36, "V": -0.7, "Si": -0.35}, "cells": [{"contact_face": "(10-11)", "contact_strains_percent": [6.8, -4.2], "area_angstrom2": 103.5, "formula": "As56Ga24In24Si75V45", "electron_barrier_eV": -0.05, "hole_barrier_eV": 0.56, "interface_energy_J_per_m2": 1.44, "rough_electron_barriers_at_the_semiconductors_upper_and_lower_faces_from_the_field_in_its_middle_eV": [-0.11, 0.02], "k_mesh": [4, 2, 1], "largest_force_eV_per_angstrom": 0.06, "relaxation_settled": true, "thickest_mixed_layer_angstrom": 0.0, "contact_atoms": 120, "contact_atoms_over_3.6_angstrom_from_the_semiconductors": 75, "structure_from_the_learned_potential": {"lattice_angstrom": [[-8.308, 0.0, 0.0], [-4.154, -12.462, 0.0], [1.235, -1.388, 40.134]], "species": ["V", "V", "V", "Si", "Si", "Si", "Si", "Si", "Si", "Si", "Si", "Si", "Si", "Si", "Si", "V", "V", "V", "Si", "Si", "Si", "V", "V", "V", "Si", "Si", "Si", "V", "V", "V", "As", "As", "As", "As", "As", "As", "In", "In", "In", "In", "In", "In", "As", "As", "As", "As", "As", "As", "Ga", "Ga", "Ga", "Ga", "Ga", "Ga", "As", "As", "As", "As", "As", "As", "In", "In", "In", "In", "In", "In", "As", "As", "As", "As", "As", "As", "Ga", "Ga", "Ga", "Ga", "Ga", "Ga", "As", "As", "As", "As", "As", "As", "In", "In", "In", "In", "In", "In", "As", "As", "As", "As", "As", "As", "Ga", "Ga", "Ga", "Ga", "Ga", "Ga", "As", "As", "As", "As", "As", "As", "In", "In", "In", "In", "In", "In", "As", "As", "As", "As", "As", "As", "Ga", "Ga", "Ga", "Ga", "Ga", "Ga", "As", "As", "As", "As", "As", "As", "As", "As", "V", "V", "V", "V", "V", "V", "Si", "Si", "V", "V", "V", "Si", "Si", "Si", "Si", "Si", "Si", "Si", "Si", "Si", "Si", "Si", "Si", "Si", "V", "V", "V", "Si", "Si", "Si", "V", "V", "V", "Si", "Si", "Si", "V", "V", "V", "Si", "Si", "Si", "Si", "Si", "Si", "Si", "Si", "Si", "Si", "Si", "Si", "V", "V", "V", "Si", "Si", "Si", "V", "V", "V", "Si", "Si", "Si", "V", "V", "V", "Si", "Si", "Si", "Si", "Si", "Si", "Si", "Si", "Si", "Si", "Si", "Si", "V", "V", "V", "Si", "Si", "Si", "V", "V", "V", "Si", "Si", "Si"], "cartesian_positions_angstrom": [[-3.515, -5.041, -16.122], [-10.415, -9.2, -16.119], [-4.889, -0.887, -16.106], [-5.387, -6.657, -15.653], [-3.98, -10.82, -15.63], [-6.771, -2.512, -15.615], [-0.957, -2.175, -15.141], [-7.862, -6.323, -15.13], [-6.458, -10.475, -15.118], [-10.372, -6.931, -15.021], [-3.459, -2.781, -15.014], [-8.962, -11.085, -15.007], [-3.952, -8.501, -14.506], [-5.355, -4.346, -14.436], [-6.68, -0.177, -14.427], [-6.488, -8.178, -14.032], [-5.085, -12.348, -13.994], [-7.923, -4.06, -13.995], [-3.455, -0.479, -13.92], [-9.02, -8.775, -13.927], [-2.121, -4.622, -13.934], [-3.95, -6.248, -13.438], [-10.823, -10.399, -13.358], [-5.33, -2.1, -13.346], [-7.802, -1.812, -13.065], [-4.973, -10.098, -13.013], [-6.411, -5.956, -12.924], [-1.984, -2.37, -12.931], [-8.942, -6.505, -12.922], [-7.444, -10.646, -12.892], [-3.931, -3.905, -12.216], [-10.926, -7.994, -12.199], [-9.349, -12.179, -12.177], [-1.74, -0.061, -11.697], [-7.442, -8.279, -11.738], [-8.772, -4.168, -11.633], [-6.2, -2.233, -10.62], [-10.745, -10.35, -10.503], [-6.025, -6.286, -10.296], [-10.018, -6.268, -10.212], [-6.556, -10.38, -10.103], [-2.09, -2.275, -10.11], [-8.185, -2.062, -8.715], [-3.94, -6.211, -8.722], [-4.277, -2.1, -8.703], [-4.322, -10.348, -8.686], [-8.68, -10.37, -8.649], [-8.049, -6.236, -8.522], [-8.304, -8.337, -7.242], [-8.206, -4.106, -7.269], [-4.129, -8.276, -7.31], [-4.094, -4.141, -7.301], [-4.269, -0.005, -7.31], [-0.063, -0.007, -7.317], [-10.39, -8.303, -5.912], [-2.012, -4.143, -5.942], [-6.2, -8.32, -5.926], [-6.15, -4.156, -5.908], [-6.313, -0.001, -5.917], [-2.153, -0.003, -5.964], [-10.385, -10.385, -4.323], [-2.077, -6.231, -4.323], [-6.231, -10.385, -4.323], [-6.231, -6.231, -4.323], [-6.231, -2.077, -4.323], [-2.077, -2.077, -4.323], [-8.308, -10.385, -2.726], [-8.308, -6.231, -2.726], [-4.154, -10.385, -2.726], [-4.154, -6.231, -2.726], [-4.154, -2.077, -2.726], [-8.308, -2.077, -2.726], [-8.308, -8.308, -1.363], [-8.308, -4.154, -1.363], [-4.154, -8.308, -1.363], [-4.154, -4.154, -1.363], [-4.154, 0.0, -1.363], [0.0, 0.0, -1.363], [-10.385, -8.308, 0.0], [-2.077, -4.154, 0.0], [-6.231, -8.308, 0.0], [-6.231, -4.154, 0.0], [-6.231, 0.0, 0.0], [-2.077, 0.0, 0.0], [-10.385, -10.385, 1.597], [-2.077, -6.231, 1.597], [-6.231, -10.385, 1.597], [-6.231, -6.231, 1.597], [-6.231, -2.077, 1.597], [-2.077, -2.077, 1.597], [-8.308, -10.385, 3.195], [-8.308, -6.231, 3.195], [-4.154, -10.385, 3.195], [-4.154, -6.231, 3.195], [-4.154, -2.077, 3.195], [-8.308, -2.077, 3.195], [-8.308, -8.308, 4.557], [-8.308, -4.154, 4.557], [-4.154, -8.308, 4.557], [-4.154, -4.154, 4.557], [-4.154, 0.0, 4.557], [0.0, 0.0, 4.557], [-10.379, -8.301, 5.957], [-2.078, -4.096, 5.913], [-6.255, -8.313, 5.955], [-6.225, -4.21, 5.919], [-6.205, -0.039, 5.9], [-2.098, 0.012, 5.949], [-6.06, -2.129, 7.466], [-10.392, -10.445, 7.489], [-10.356, -6.152, 7.496], [-6.356, -10.38, 7.561], [-2.051, -2.048, 7.565], [-6.3, -6.251, 7.575], [-8.155, -2.162, 8.996], [-4.205, -10.446, 9.053], [-4.148, -6.206, 9.085], [-8.356, -6.207, 9.248], [-4.108, -2.108, 9.285], [-8.411, -10.408, 9.291], [-3.452, -8.335, 10.123], [-9.293, -8.277, 10.288], [-0.051, -0.094, 10.342], [-8.228, -4.087, 10.597], [-4.658, -0.039, 10.584], [-4.006, -4.266, 10.599], [-1.37, -1.801, 11.854], [-6.437, -10.048, 11.9], [-11.025, -12.19, 12.282], [-5.844, -3.895, 12.285], [-4.29, -8.107, 12.417], [-2.4, -4.51, 12.725], [-9.224, -8.46, 12.812], [-3.772, -0.162, 12.907], [-5.373, -11.962, 13.052], [-8.295, -3.638, 13.082], [-6.754, -7.908, 13.141], [-11.127, -10.039, 13.597], [-4.356, -5.932, 13.616], [-5.686, -1.743, 13.623], [-6.823, -5.535, 14.007], [-8.132, -1.35, 14.065], [-7.782, -10.274, 14.09], [-2.332, -2.013, 14.088], [-9.222, -6.168, 14.13], [-5.284, -9.696, 14.175], [-4.248, -3.614, 14.547], [-2.856, -7.75, 14.613], [-9.735, -11.891, 14.633], [-3.923, -11.591, 15.188], [-6.756, -3.282, 15.195], [-5.354, -7.438, 15.236], [-6.43, -12.211, 15.273], [-9.273, -3.908, 15.286], [-7.839, -8.051, 15.311], [-2.799, -5.508, 15.752], [-9.693, -9.651, 15.758], [-4.167, -1.352, 15.761], [-5.332, -5.116, 16.263], [-6.701, -0.961, 16.279], [-3.918, -9.272, 16.298], [-7.886, -5.737, 16.328], [-0.948, -1.594, 16.329], [-6.488, -9.902, 16.363], [-9.727, -7.394, 16.846], [-2.812, -3.245, 16.832], [-8.326, -11.55, 16.836], [-3.933, -6.986, 17.406], [-5.317, -2.835, 17.393], [-10.842, -11.142, 17.404], [-6.452, -7.641, 17.437], [-7.84, -3.485, 17.418], [-5.057, -11.799, 17.42], [-8.364, -9.275, 17.909], [-9.754, -5.118, 17.903], [-2.821, -0.969, 17.9], [-10.836, -8.905, 18.478], [-3.917, -4.748, 18.473], [-5.293, -0.597, 18.471], [-5.037, -9.537, 18.544], [-6.429, -5.377, 18.532], [-7.81, -1.226, 18.533], [-8.3, -6.969, 19.057], [-1.374, -2.819, 19.053], [-6.908, -11.131, 19.054], [-9.455, -10.75, 19.591], [-2.538, -6.592, 19.591], [-3.922, -2.439, 19.592], [-5.086, -7.214, 19.629], [-6.468, -3.062, 19.624], [-12.001, -11.374, 19.626], [-6.928, -8.869, 20.133], [-8.316, -4.712, 20.133], [-1.388, -0.561, 20.131], [-9.448, -8.462, 20.683], [-2.528, -4.306, 20.687], [-3.906, -0.155, 20.686], [-3.658, -9.113, 20.705], [-5.046, -4.957, 20.705], [-6.424, -0.806, 20.704], [-5.563, -10.743, 21.188], [-6.954, -6.584, 21.189], [-8.335, -2.431, 21.188], [-8.044, -10.381, 21.763], [-9.437, -6.224, 21.762], [-2.51, -2.07, 21.768], [-10.548, -11.007, 21.826], [-3.635, -6.847, 21.828], [-5.018, -2.695, 21.831], [-5.498, -8.441, 22.33], [-6.879, -4.287, 22.341], [-8.256, -0.136, 22.337], [-6.658, -12.228, 22.869], [-8.053, -8.074, 22.863], [-9.436, -3.917, 22.864], [-10.596, -8.683, 22.909], [-3.678, -4.525, 22.922], [-5.05, -0.377, 22.922], [-4.122, -10.338, 23.406], [-5.517, -6.179, 23.421], [-6.89, -2.029, 23.422], [-6.647, -9.947, 23.952], [-8.047, -5.8, 23.946], [-1.11, -1.635, 23.951]]}, "structure_relaxed_in_r2scan": {"lattice_angstrom": [[-8.308, 0.0, 0.0], [-4.154, -12.462, 0.0], [1.266, -1.347, 40.154]], "species": ["V", "V", "V", "Si", "Si", "Si", "Si", "Si", "Si", "Si", "Si", "Si", "Si", "Si", "Si", "V", "V", "V", "Si", "Si", "Si", "V", "V", "V", "Si", "Si", "Si", "V", "V", "V", "As", "As", "As", "As", "As", "As", "In", "In", "In", "In", "In", "In", "As", "As", "As", "As", "As", "As", "Ga", "Ga", "Ga", "Ga", "Ga", "Ga", "As", "As", "As", "As", "As", "As", "In", "In", "In", "In", "In", "In", "As", "As", "As", "As", "As", "As", "Ga", "Ga", "Ga", "Ga", "Ga", "Ga", "As", "As", "As", "As", "As", "As", "In", "In", "In", "In", "In", "In", "As", "As", "As", "As", "As", "As", "Ga", "Ga", "Ga", "Ga", "Ga", "Ga", "As", "As", "As", "As", "As", "As", "In", "In", "In", "In", "In", "In", "As", "As", "As", "As", "As", "As", "Ga", "Ga", "Ga", "Ga", "Ga", "Ga", "As", "As", "As", "As", "As", "As", "As", "As", "V", "V", "V", "V", "V", "V", "Si", "Si", "V", "V", "V", "Si", "Si", "Si", "Si", "Si", "Si", "Si", "Si", "Si", "Si", "Si", "Si", "Si", "V", "V", "V", "Si", "Si", "Si", "V", "V", "V", "Si", "Si", "Si", "V", "V", "V", "Si", "Si", "Si", "Si", "Si", "Si", "Si", "Si", "Si", "Si", "Si", "Si", "V", "V", "V", "Si", "Si", "Si", "V", "V", "V", "Si", "Si", "Si", "V", "V", "V", "Si", "Si", "Si", "Si", "Si", "Si", "Si", "Si", "Si", "Si", "Si", "Si", "V", "V", "V", "Si", "Si", "Si", "V", "V", "V", "Si", "Si", "Si"], "cartesian_positions_angstrom": [[-3.499, -5.103, -16.079], [-10.4, -9.253, -16.103], [-4.867, -0.936, -16.084], [-5.378, -6.703, -15.689], [-3.964, -10.866, -15.656], [-6.754, -2.557, -15.632], [-0.927, -2.211, -15.124], [-7.824, -6.361, -15.131], [-6.418, -10.516, -15.115], [-10.326, -6.968, -15.028], [-3.427, -2.809, -15.012], [-8.933, -11.105, -15.003], [-3.93, -8.556, -14.51], [-5.326, -4.383, -14.423], [-6.647, -0.221, -14.419], [-6.433, -8.217, -14.065], [-5.024, -12.385, -13.988], [-7.892, -4.114, -14.002], [-3.432, -0.512, -13.902], [-8.989, -8.807, -13.887], [-2.106, -4.64, -13.9], [-3.908, -6.292, -13.515], [-10.81, -10.438, -13.381], [-5.307, -2.134, -13.384], [-7.757, -1.861, -13.038], [-4.94, -10.116, -12.963], [-6.356, -6.009, -12.889], [-1.957, -2.383, -12.93], [-8.942, -6.498, -12.958], [-7.385, -10.608, -12.88], [-3.89, -3.926, -12.152], [-10.929, -8.005, -12.202], [-9.294, -12.2, -12.128], [-1.776, -0.051, -11.727], [-7.482, -8.246, -11.747], [-8.752, -4.126, -11.623], [-6.225, -2.271, -10.61], [-10.716, -10.367, -10.518], [-6.117, -6.218, -10.269], [-10.098, -6.196, -10.259], [-6.447, -10.324, -10.137], [-2.128, -2.224, -10.119], [-8.21, -2.043, -8.709], [-3.989, -6.204, -8.721], [-4.303, -2.092, -8.688], [-4.271, -10.338, -8.662], [-8.61, -10.367, -8.687], [-8.14, -6.222, -8.524], [-8.318, -8.336, -7.255], [-8.241, -4.097, -7.27], [-4.135, -8.259, -7.301], [-4.121, -4.142, -7.302], [-4.278, 0.022, -7.319], [-0.07, -0.002, -7.306], [-10.395, -8.303, -5.904], [-2.04, -4.139, -5.932], [-6.214, -8.315, -5.925], [-6.178, -4.155, -5.905], [-6.315, 0.003, -5.911], [-2.163, 0.001, -5.956], [-10.385, -10.385, -4.323], [-2.077, -6.231, -4.323], [-6.231, -10.385, -4.323], [-6.231, -6.231, -4.323], [-6.231, -2.077, -4.323], [-2.077, -2.077, -4.323], [-8.308, -10.385, -2.726], [-8.308, -6.231, -2.726], [-4.154, -10.385, -2.726], [-4.154, -6.231, -2.726], [-4.154, -2.077, -2.726], [-8.308, -2.077, -2.726], [-8.308, -8.308, -1.363], [-8.308, -4.154, -1.363], [-4.154, -8.308, -1.363], [-4.154, -4.154, -1.363], [-4.154, 0.0, -1.363], [0.0, 0.0, -1.363], [-10.385, -8.308, 0.0], [-2.077, -4.154, 0.0], [-6.231, -8.308, 0.0], [-6.231, -4.154, 0.0], [-6.231, 0.0, 0.0], [-2.077, 0.0, 0.0], [-10.385, -10.385, 1.597], [-2.077, -6.231, 1.597], [-6.231, -10.385, 1.597], [-6.231, -6.231, 1.597], [-6.231, -2.077, 1.597], [-2.077, -2.077, 1.597], [-8.308, -10.385, 3.195], [-8.308, -6.231, 3.195], [-4.154, -10.385, 3.195], [-4.154, -6.231, 3.195], [-4.154, -2.077, 3.195], [-8.308, -2.077, 3.195], [-8.308, -8.308, 4.557], [-8.308, -4.154, 4.557], [-4.154, -8.308, 4.557], [-4.154, -4.154, 4.557], [-4.154, 0.0, 4.557], [0.0, 0.0, 4.557], [-10.385, -8.289, 5.955], [-2.082, -4.088, 5.915], [-6.254, -8.304, 5.95], [-6.229, -4.199, 5.915], [-6.21, -0.032, 5.893], [-2.098, 0.03, 5.939], [-6.075, -2.118, 7.472], [-10.42, -10.443, 7.491], [-10.374, -6.14, 7.513], [-6.352, -10.369, 7.57], [-2.056, -2.025, 7.564], [-6.312, -6.241, 7.581], [-8.172, -2.088, 9.01], [-4.216, -10.416, 9.072], [-4.173, -6.156, 9.101], [-8.366, -6.19, 9.238], [-4.118, -2.075, 9.273], [-8.43, -10.394, 9.269], [-3.453, -8.298, 10.124], [-9.295, -8.268, 10.306], [-0.189, -0.052, 10.416], [-8.22, -4.047, 10.573], [-4.676, -0.0, 10.611], [-4.0, -4.207, 10.63], [-1.456, -1.879, 11.841], [-6.519, -10.06, 11.929], [-11.003, -12.167, 12.274], [-5.823, -3.907, 12.31], [-4.303, -8.056, 12.428], [-2.435, -4.532, 12.712], [-9.254, -8.445, 12.843], [-3.792, -0.212, 12.933], [-5.339, -11.959, 12.994], [-8.308, -3.732, 13.08], [-6.769, -7.865, 13.118], [-11.204, -10.04, 13.606], [-4.366, -5.927, 13.658], [-5.753, -1.774, 13.646], [-6.838, -5.548, 14.022], [-8.189, -1.395, 13.983], [-7.872, -10.318, 14.087], [-2.384, -2.039, 14.086], [-9.248, -6.175, 14.147], [-5.333, -9.692, 14.09], [-4.272, -3.598, 14.549], [-2.866, -7.736, 14.591], [-9.75, -11.879, 14.615], [-3.945, -11.616, 15.145], [-6.79, -3.32, 15.166], [-5.372, -7.463, 15.212], [-6.442, -12.229, 15.214], [-9.282, -3.925, 15.277], [-7.84, -8.081, 15.278], [-2.79, -5.506, 15.765], [-9.693, -9.642, 15.762], [-4.152, -1.36, 15.775], [-5.304, -5.138, 16.212], [-6.669, -0.987, 16.192], [-3.899, -9.294, 16.241], [-7.867, -5.762, 16.31], [-0.931, -1.609, 16.285], [-6.464, -9.93, 16.322], [-9.72, -7.391, 16.832], [-2.818, -3.245, 16.83], [-8.329, -11.551, 16.825], [-3.924, -7.0, 17.386], [-5.32, -2.849, 17.37], [-10.837, -11.154, 17.374], [-6.434, -7.659, 17.429], [-7.825, -3.496, 17.41], [-5.034, -11.808, 17.395], [-8.34, -9.284, 17.908], [-9.734, -5.122, 17.908], [-2.793, -0.97, 17.898], [-10.83, -8.904, 18.474], [-3.912, -4.748, 18.476], [-5.288, -0.594, 18.468], [-5.028, -9.552, 18.516], [-6.421, -5.389, 18.507], [-7.802, -1.235, 18.495], [-8.294, -6.981, 19.054], [-1.369, -2.83, 19.051], [-6.903, -11.145, 19.046], [-9.441, -10.759, 19.584], [-2.525, -6.6, 19.592], [-3.908, -2.447, 19.583], [-5.05, -7.232, 19.609], [-6.432, -3.075, 19.602], [-11.967, -11.389, 19.602], [-6.913, -8.869, 20.12], [-8.296, -4.71, 20.122], [-1.37, -0.562, 20.118], [-9.42, -8.467, 20.692], [-2.499, -4.311, 20.701], [-3.876, -0.16, 20.695], [-3.621, -9.123, 20.715], [-5.009, -4.965, 20.718], [-6.386, -0.815, 20.714], [-5.529, -10.756, 21.189], [-6.921, -6.59, 21.189], [-8.3, -2.44, 21.187], [-8.018, -10.374, 21.783], [-9.409, -6.214, 21.785], [-2.481, -2.061, 21.788], [-10.516, -11.024, 21.825], [-3.606, -6.865, 21.831], [-4.983, -2.708, 21.834], [-5.48, -8.458, 22.335], [-6.861, -4.302, 22.352], [-8.236, -0.153, 22.344], [-6.616, -12.236, 22.885], [-8.009, -8.081, 22.87], [-9.394, -3.923, 22.875], [-10.536, -8.698, 22.916], [-3.62, -4.536, 22.939], [-4.988, -0.389, 22.935], [-4.096, -10.337, 23.406], [-5.481, -6.173, 23.412], [-6.856, -2.026, 23.426], [-6.607, -9.958, 23.982], [-8.005, -5.803, 23.984], [-1.064, -1.644, 23.981]]}}, {"contact_face": "(10-11)", "contact_strains_percent": [6.8, -4.2], "area_angstrom2": 103.5, "formula": "As55Ga25In24Si62V36", "electron_barrier_eV": -0.03, "hole_barrier_eV": 0.55, "interface_energy_J_per_m2": 1.54, "rough_electron_barriers_at_the_semiconductors_upper_and_lower_faces_from_the_field_in_its_middle_eV": [-0.09, 0.04], "k_mesh": [4, 2, 1], "largest_force_eV_per_angstrom": 0.076, "relaxation_settled": true, "thickest_mixed_layer_angstrom": 0.0, "contact_atoms": 98, "contact_atoms_over_3.6_angstrom_from_the_semiconductors": 58, "structure_from_the_learned_potential": {"lattice_angstrom": [[-8.308, 0.0, 0.0], [-4.154, -12.462, 0.0], [-2.445, 2.336, 37.386]], "species": ["Si", "Si", "Si", "Si", "Si", "Si", "Si", "Si", "Si", "Si", "Si", "Si", "V", "V", "Si", "V", "Si", "Si", "V", "V", "V", "Si", "Si", "Si", "V", "V", "V", "Si", "Si", "Si", "As", "As", "As", "As", "As", "As", "In", "In", "In", "In", "In", "In", "As", "As", "As", "As", "As", "As", "Ga", "Ga", "Ga", "Ga", "Ga", "Ga", "As", "As", "As", "As", "As", "As", "In", "In", "In", "In", "In", "In", "As", "As", "As", "As", "As", "As", "Ga", "Ga", "Ga", "Ga", "Ga", "Ga", "As", "As", "As", "As", "As", "As", "In", "In", "In", "In", "In", "In", "As", "As", "As", "As", "As", "As", "Ga", "Ga", "Ga", "Ga", "Ga", "Ga", "As", "As", "As", "As", "As", "As", "In", "In", "In", "In", "In", "In", "As", "As", "As", "As", "As", "As", "Ga", "Ga", "Ga", "Ga", "Ga", "Ga", "Ga", "As", "As", "As", "As", "As", "As", "As", "Si", "V", "V", "V", "Si", "V", "V", "V", "Si", "V", "Si", "V", "Si", "V", "Si", "Si", "Si", "Si", "Si", "Si", "Si", "Si", "Si", "Si", "Si", "Si", "V", "V", "V", "Si", "Si", "Si", "V", "V", "V", "Si", "Si", "Si", "V", "V", "V", "Si", "Si", "Si", "Si", "Si", "Si", "Si", "Si", "Si", "Si", "Si", "Si", "V", "V", "V", "Si", "Si", "Si", "V", "V", "V", "Si", "Si", "Si", "V", "V", "V"], "cartesian_positions_angstrom": [[-4.068, -8.557, -16.108], [-2.68, -4.401, -16.102], [-1.31, -0.243, -16.086], [-5.934, -6.953, -15.619], [-7.347, -11.108, -15.622], [-4.571, -2.8, -15.598], [-8.411, -6.331, -15.569], [-9.822, -10.499, -15.564], [-7.046, -2.184, -15.533], [-4.01, -10.798, -14.916], [-1.232, -2.491, -14.909], [-2.592, -6.639, -14.907], [-5.973, -9.204, -14.47], [-3.214, -0.9, -14.466], [-8.431, -8.593, -14.489], [-4.564, -5.065, -14.45], [-5.683, -0.259, -14.415], [-7.005, -4.445, -14.395], [-10.878, -8.942, -14.02], [-9.465, -4.803, -13.999], [-8.136, -0.644, -13.956], [-3.086, -3.244, -13.492], [-4.464, -7.427, -13.517], [-5.88, -11.533, -13.494], [-8.382, -10.87, -13.388], [-6.914, -6.769, -13.36], [-5.598, -2.529, -13.334], [-9.386, -7.018, -12.947], [-8.057, -2.863, -12.925], [-10.872, -11.13, -12.878], [-7.078, -9.044, -12.168], [-4.102, -0.602, -12.126], [-5.141, -4.711, -12.09], [-1.603, -3.87, -11.651], [-4.457, -12.248, -11.621], [-2.763, -8.072, -11.613], [-6.195, -2.16, -10.6], [-6.522, -6.437, -10.516], [-10.145, -10.334, -10.352], [-2.172, -1.62, -10.248], [-5.889, -10.278, -10.146], [-2.304, -5.934, -10.046], [-8.26, -2.026, -8.78], [-8.385, -6.235, -8.674], [-8.125, -10.456, -8.669], [-4.26, -2.122, -8.688], [-4.461, -6.245, -8.648], [-3.872, -10.337, -8.552], [-8.281, -8.343, -7.309], [-8.353, -4.091, -7.34], [-4.114, -8.262, -7.241], [-4.264, -4.158, -7.278], [-4.142, -0.068, -7.287], [0.076, -0.024, -7.301], [-10.338, -8.298, -5.915], [-2.131, -4.158, -5.962], [-6.216, -8.312, -5.923], [-6.314, -4.142, -5.911], [-6.192, -0.002, -5.906], [-2.034, -0.015, -5.951], [-10.385, -10.385, -4.323], [-2.077, -6.231, -4.323], [-6.231, -10.385, -4.323], [-6.231, -6.231, -4.323], [-6.231, -2.077, -4.323], [-2.077, -2.077, -4.323], [-8.308, -10.385, -2.726], [-8.308, -6.231, -2.726], [-4.154, -10.385, -2.726], [-4.154, -6.231, -2.726], [-4.154, -2.077, -2.726], [-8.308, -2.077, -2.726], [-8.308, -8.308, -1.363], [-8.308, -4.154, -1.363], [-4.154, -8.308, -1.363], [-4.154, -4.154, -1.363], [-4.154, 0.0, -1.363], [0.0, 0.0, -1.363], [-10.385, -8.308, 0.0], [-2.077, -4.154, 0.0], [-6.231, -8.308, 0.0], [-6.231, -4.154, 0.0], [-6.231, 0.0, 0.0], [-2.077, 0.0, 0.0], [-10.385, -10.385, 1.597], [-2.077, -6.231, 1.597], [-6.231, -10.385, 1.597], [-6.231, -6.231, 1.597], [-6.231, -2.077, 1.597], [-2.077, -2.077, 1.597], [-8.308, -10.385, 3.195], [-8.308, -6.231, 3.195], [-4.154, -10.385, 3.195], [-4.154, -6.231, 3.195], [-4.154, -2.077, 3.195], [-8.308, -2.077, 3.195], [-8.308, -8.308, 4.557], [-8.308, -4.154, 4.557], [-4.154, -8.308, 4.557], [-4.154, -4.154, 4.557], [-4.154, 0.0, 4.557], [0.0, 0.0, 4.557], [-10.413, -8.339, 5.936], [-2.107, -4.192, 5.934], [-6.223, -8.338, 5.928], [-6.21, -4.149, 5.949], [-6.189, 0.018, 5.948], [-2.088, 0.043, 5.906], [-2.01, -2.059, 7.418], [-6.276, -6.26, 7.502], [-2.307, -6.279, 7.535], [-6.122, -2.059, 7.541], [-6.271, -10.387, 7.578], [-10.263, -10.382, 7.589], [-8.448, -6.354, 8.932], [-8.27, -2.067, 9.015], [-4.112, -10.674, 9.08], [-3.989, -1.828, 9.113], [-4.325, -6.304, 9.284], [-8.252, -10.069, 9.342], [-8.413, -4.23, 10.009], [-4.247, -8.562, 10.194], [-8.172, -12.221, 10.455], [-8.315, -0.178, 10.629], [-8.189, -7.895, 10.884], [-3.943, -2.742, 11.375], [-4.278, -5.361, 11.746], [-6.054, -0.746, 11.774], [-10.636, -8.162, 11.818], [-6.894, -4.84, 11.847], [-1.707, -4.268, 11.856], [-2.148, -0.285, 12.178], [-5.41, -8.727, 12.369], [-11.067, -10.677, 13.008], [-9.597, -6.412, 13.076], [-7.106, -7.057, 13.091], [-5.803, -2.947, 13.1], [-8.622, -11.355, 13.116], [-8.207, -2.324, 13.251], [-2.335, -2.628, 13.558], [-5.184, -10.989, 13.676], [-3.793, -6.994, 13.668], [-7.177, -9.414, 14.055], [-9.606, -8.815, 14.144], [-4.272, -1.079, 14.153], [-8.158, -4.617, 14.144], [-5.576, -5.248, 14.141], [-6.742, -0.462, 14.216], [-2.43, -4.985, 14.651], [-1.013, -0.78, 14.706], [-3.798, -9.154, 14.756], [-4.254, -3.4, 15.131], [-7.079, -11.715, 15.199], [-5.712, -7.577, 15.216], [-8.203, -6.928, 15.277], [-6.776, -2.788, 15.329], [-9.576, -11.084, 15.338], [-9.273, -3.129, 15.822], [-10.649, -7.308, 15.835], [-12.048, -11.451, 15.884], [-5.671, -9.84, 16.319], [-2.858, -1.522, 16.32], [-4.238, -5.677, 16.32], [-6.772, -5.036, 16.349], [-8.186, -9.169, 16.362], [-5.39, -0.872, 16.381], [-9.299, -5.421, 16.888], [-10.69, -9.578, 16.927], [-7.916, -1.266, 16.926], [-4.229, -7.927, 17.407], [-5.614, -12.084, 17.425], [-2.827, -3.77, 17.398], [-6.773, -7.314, 17.452], [-8.14, -11.463, 17.465], [-5.363, -3.161, 17.446], [-9.316, -7.678, 17.991], [-10.697, -11.838, 18.01], [-7.921, -3.53, 17.98], [-4.271, -10.247, 18.513], [-1.486, -1.94, 18.508], [-2.873, -6.088, 18.49], [-6.781, -9.619, 18.575], [-3.992, -1.313, 18.569], [-5.382, -5.466, 18.559], [-7.854, -5.826, 19.134], [-9.25, -9.985, 19.148], [-6.472, -1.678, 19.142], [-0.081, -0.048, 19.636], [-1.45, -4.2, 19.615], [-2.85, -8.356, 19.614], [-5.377, -7.707, 19.626], [-6.761, -11.855, 19.649], [-3.981, -3.55, 19.626], [-7.89, -8.105, 20.2], [-9.269, -12.264, 20.21], [-6.489, -3.952, 20.195], [-11.134, -10.612, 20.706], [-8.348, -2.3, 20.71], [-9.732, -6.451, 20.684], [-5.38, -9.986, 20.759], [-2.591, -1.678, 20.754], [-3.982, -5.832, 20.732]]}, "structure_relaxed_in_r2scan": {"lattice_angstrom": [[-8.308, 0.0, 0.0], [-4.154, -12.462, 0.0], [-2.314, 2.349, 37.407]], "species": ["Si", "Si", "Si", "Si", "Si", "Si", "Si", "Si", "Si", "Si", "Si", "Si", "V", "V", "Si", "V", "Si", "Si", "V", "V", "V", "Si", "Si", "Si", "V", "V", "V", "Si", "Si", "Si", "As", "As", "As", "As", "As", "As", "In", "In", "In", "In", "In", "In", "As", "As", "As", "As", "As", "As", "Ga", "Ga", "Ga", "Ga", "Ga", "Ga", "As", "As", "As", "As", "As", "As", "In", "In", "In", "In", "In", "In", "As", "As", "As", "As", "As", "As", "Ga", "Ga", "Ga", "Ga", "Ga", "Ga", "As", "As", "As", "As", "As", "As", "In", "In", "In", "In", "In", "In", "As", "As", "As", "As", "As", "As", "Ga", "Ga", "Ga", "Ga", "Ga", "Ga", "As", "As", "As", "As", "As", "As", "In", "In", "In", "In", "In", "In", "As", "As", "As", "As", "As", "As", "Ga", "Ga", "Ga", "Ga", "Ga", "Ga", "Ga", "As", "As", "As", "As", "As", "As", "As", "Si", "V", "V", "V", "Si", "V", "V", "V", "Si", "V", "Si", "V", "Si", "V", "Si", "Si", "Si", "Si", "Si", "Si", "Si", "Si", "Si", "Si", "Si", "Si", "V", "V", "V", "Si", "Si", "Si", "V", "V", "V", "Si", "Si", "Si", "V", "V", "V", "Si", "Si", "Si", "Si", "Si", "Si", "Si", "Si", "Si", "Si", "Si", "Si", "V", "V", "V", "Si", "Si", "Si", "V", "V", "V", "Si", "Si", "Si", "V", "V", "V"], "cartesian_positions_angstrom": [[-4.144, -8.562, -16.135], [-2.754, -4.402, -16.13], [-1.382, -0.247, -16.12], [-5.983, -6.975, -15.614], [-7.405, -11.122, -15.592], [-4.628, -2.823, -15.569], [-8.451, -6.363, -15.547], [-9.87, -10.524, -15.541], [-7.087, -2.198, -15.518], [-4.096, -10.804, -14.939], [-1.307, -2.494, -14.901], [-2.664, -6.636, -14.904], [-6.005, -9.207, -14.471], [-3.241, -0.909, -14.468], [-8.481, -8.603, -14.438], [-4.601, -5.088, -14.475], [-5.732, -0.262, -14.348], [-7.036, -4.459, -14.337], [-10.923, -8.94, -14.045], [-9.502, -4.798, -14.018], [-8.196, -0.644, -13.986], [-3.146, -3.251, -13.465], [-4.513, -7.402, -13.449], [-5.938, -11.535, -13.483], [-8.492, -10.869, -13.358], [-6.979, -6.803, -13.393], [-5.625, -2.525, -13.322], [-9.472, -7.019, -12.937], [-8.098, -2.863, -12.911], [-11.01, -11.122, -12.916], [-7.102, -9.061, -12.14], [-4.069, -0.611, -12.105], [-5.006, -4.634, -12.073], [-1.617, -3.867, -11.627], [-4.492, -12.219, -11.614], [-2.89, -8.069, -11.599], [-6.214, -2.151, -10.608], [-6.451, -6.432, -10.566], [-9.902, -10.31, -10.528], [-2.202, -1.652, -10.234], [-5.802, -10.213, -10.135], [-2.236, -5.984, -10.028], [-8.27, -2.025, -8.772], [-8.314, -6.236, -8.668], [-8.051, -10.449, -8.649], [-4.29, -2.114, -8.67], [-4.426, -6.246, -8.649], [-3.717, -10.344, -8.618], [-8.235, -8.338, -7.3], [-8.35, -4.093, -7.338], [-4.058, -8.296, -7.273], [-4.269, -4.17, -7.281], [-4.129, -0.06, -7.28], [0.101, 0.007, -7.322], [-10.303, -8.297, -5.91], [-2.134, -4.158, -5.958], [-6.167, -8.313, -5.923], [-6.315, -4.146, -5.903], [-6.183, 0.001, -5.898], [-2.015, -0.009, -5.95], [-10.385, -10.385, -4.323], [-2.077, -6.231, -4.323], [-6.231, -10.385, -4.323], [-6.231, -6.231, -4.323], [-6.231, -2.077, -4.323], [-2.077, -2.077, -4.323], [-8.308, -10.385, -2.726], [-8.308, -6.231, -2.726], [-4.154, -10.385, -2.726], [-4.154, -6.231, -2.726], [-4.154, -2.077, -2.726], [-8.308, -2.077, -2.726], [-8.308, -8.308, -1.363], [-8.308, -4.154, -1.363], [-4.154, -8.308, -1.363], [-4.154, -4.154, -1.363], [-4.154, 0.0, -1.363], [0.0, 0.0, -1.363], [-10.385, -8.308, 0.0], [-2.077, -4.154, 0.0], [-6.231, -8.308, 0.0], [-6.231, -4.154, 0.0], [-6.231, 0.0, 0.0], [-2.077, 0.0, 0.0], [-10.385, -10.385, 1.597], [-2.077, -6.231, 1.597], [-6.231, -10.385, 1.597], [-6.231, -6.231, 1.597], [-6.231, -2.077, 1.597], [-2.077, -2.077, 1.597], [-8.308, -10.385, 3.195], [-8.308, -6.231, 3.195], [-4.154, -10.385, 3.195], [-4.154, -6.231, 3.195], [-4.154, -2.077, 3.195], [-8.308, -2.077, 3.195], [-8.308, -8.308, 4.557], [-8.308, -4.154, 4.557], [-4.154, -8.308, 4.557], [-4.154, -4.154, 4.557], [-4.154, 0.0, 4.557], [0.0, 0.0, 4.557], [-10.412, -8.347, 5.928], [-2.108, -4.192, 5.928], [-6.233, -8.343, 5.912], [-6.22, -4.141, 5.939], [-6.196, 0.022, 5.94], [-2.096, 0.032, 5.908], [-2.033, -2.068, 7.444], [-6.325, -6.259, 7.477], [-2.325, -6.284, 7.522], [-6.155, -2.05, 7.545], [-6.296, -10.389, 7.575], [-10.261, -10.386, 7.599], [-8.475, -6.33, 8.929], [-8.291, -2.042, 9.039], [-4.138, -10.688, 9.052], [-4.036, -1.847, 9.113], [-4.368, -6.36, 9.215], [-8.261, -10.067, 9.36], [-8.474, -4.206, 10.046], [-4.252, -8.592, 10.196], [-8.205, -12.25, 10.458], [-8.352, -0.133, 10.656], [-8.187, -7.858, 10.892], [-4.049, -2.872, 11.344], [-4.368, -5.504, 11.666], [-6.117, -0.707, 11.731], [-10.648, -8.127, 11.799], [-6.903, -4.773, 11.832], [-1.972, -4.23, 11.682], [-2.174, -0.27, 12.21], [-5.394, -8.679, 12.399], [-11.114, -10.682, 12.983], [-9.627, -6.324, 13.017], [-7.122, -6.972, 13.094], [-5.815, -2.887, 13.126], [-8.659, -11.319, 13.104], [-8.222, -2.346, 13.253], [-2.316, -2.621, 13.586], [-5.212, -10.957, 13.72], [-3.796, -6.967, 13.674], [-7.208, -9.386, 14.022], [-9.626, -8.79, 14.149], [-4.275, -1.067, 14.127], [-8.077, -4.649, 14.218], [-5.51, -5.214, 14.114], [-6.768, -0.455, 14.242], [-2.388, -4.958, 14.67], [-0.98, -0.769, 14.726], [-3.768, -9.125, 14.762], [-4.241, -3.384, 15.121], [-7.096, -11.704, 15.18], [-5.708, -7.546, 15.21], [-8.183, -6.939, 15.295], [-6.776, -2.773, 15.342], [-9.574, -11.081, 15.33], [-9.23, -3.12, 15.834], [-10.638, -7.285, 15.836], [-12.013, -11.441, 15.913], [-5.636, -9.852, 16.257], [-2.834, -1.519, 16.289], [-4.205, -5.657, 16.313], [-6.722, -5.042, 16.342], [-8.153, -9.178, 16.346], [-5.373, -0.872, 16.37], [-9.262, -5.403, 16.904], [-10.656, -9.554, 16.936], [-7.883, -1.25, 16.957], [-4.206, -7.92, 17.43], [-5.604, -12.08, 17.44], [-2.808, -3.766, 17.426], [-6.735, -7.317, 17.461], [-8.114, -11.463, 17.459], [-5.322, -3.164, 17.466], [-9.272, -7.683, 17.993], [-10.642, -11.84, 18.024], [-7.87, -3.537, 17.995], [-4.222, -10.245, 18.538], [-1.443, -1.935, 18.53], [-2.828, -6.082, 18.528], [-6.731, -9.608, 18.557], [-3.952, -1.293, 18.563], [-5.34, -5.457, 18.567], [-7.825, -5.824, 19.142], [-9.224, -9.977, 19.155], [-6.446, -1.671, 19.154], [-0.049, -0.039, 19.641], [-1.418, -4.192, 19.626], [-2.819, -8.346, 19.629], [-5.323, -7.716, 19.653], [-6.711, -11.855, 19.674], [-3.924, -3.546, 19.663], [-7.834, -8.095, 20.197], [-9.212, -12.248, 20.213], [-6.422, -3.938, 20.198], [-11.081, -10.616, 20.76], [-8.302, -2.305, 20.758], [-9.684, -6.462, 20.727], [-5.33, -10.0, 20.798], [-2.541, -1.69, 20.819], [-3.941, -5.847, 20.801]]}}], "notes_on_the_results": {"notes": ["in cells 1 and 2 the two interfaces together are rich in the semiconductor's anions, as the search could choose among a face's endings and add atoms; a real contact with fewer to draw on could have another barrier", "at electron barriers under 0.17 eV the Fermi level is inside r²SCAN's own conduction band, whose electrons may hold the barrier up", "the search could add or remove atoms at the chemical potentials given, as if from a reservoir, and the interface energy includes what that gained; had the two crystals been their only source, with pure elements left over or the alloy's proportions shifted, the same cells would give 2.03 J/m², or less if those elements reacted in turn", "along (001) this ordered alloy is a stack of pure planes, and the search tried only three of each face's four endings, so which parent compound's layer meets the contact, and a surplus of up to a plane, may come from that limit or from only a slight preference", "the calculated gap is 0.2 to 0.4 eV narrower than the measured one"]}, "run_times": ["structure search with the learned potential PET-MAD, 2 runs (202 to 224 atoms): 795 to 1,141 s each on 16 vCPUs (AMD EPYC, Intel Xeon).", "r²SCAN relaxation in our DFT code (224 atoms): 551 s on 60 vCPUs (AMD EPYC).", "r²SCAN single point in our DFT code (224 atoms): 459 s on 60 vCPUs (AMD EPYC).", "r²SCAN relaxation in our DFT code (202 atoms): 995 s on 16 vCPUs (Intel Xeon).", "r²SCAN single point in our DFT code (202 atoms): 130 s on 60 vCPUs (AMD EPYC)."]}